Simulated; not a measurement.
{"formula": "TiTa5Mn4", "space_group": "P4/mmm", "property": "plasma frequency and Fermi velocity", "method": {"name": "r²SCAN", "program": "The DFT code and BoltzTraP2 26.3.1", "known_error": "In our tests on 28 metals, its plasma frequencies missed the measured ones by 13% in the median and were mostly too high, most of all in the magnets Fe and FeSn, at 1.7 and 2.6 times the measured."}, "notes": ["BoltzTraP2 interpolated the bands from 891 irreducible k-points. The sums over the Fermi surface are at 300 K, without spin–orbit coupling. The plasma frequency is Drude's, unscreened. All electrons are taken to have one mean free path λ, which isn't calculated. Correlations that make electrons heavier are left out."], "structure": {"cell": {"a": 3.055, "c": 15.82}, "sites": [["Ti", "1a", 0, 0, 0], ["Ta", "1d", 0.5, 0.5, 0.5], ["Ta", "2h", 0.5, 0.5, 0.1167], ["Ta", "2h", 0.5, 0.5, 0.3079], ["Mn", "2g", 0, 0, 0.2117], ["Mn", "2g", 0, 0, 0.4041]], "relaxed_in": "r²SCAN", "starting_structure": "a calculated one from the Alexandria database"}, "values": {"plasma_frequency_eV": 4.05, "rms_fermi_velocity_1e5_m_per_s": 4.85, "resistivity_times_mean_free_path_1e-16_ohm_m2": 15.0, "lowest_plasma_frequency_eV": 2.93, "highest_plasma_frequency_eV": 4.51, "resistivity_times_mean_free_path_along_best_axis_1e-16_ohm_m2": 12.0, "resistivity_times_mean_free_path_along_worst_axis_1e-16_ohm_m2": 29.8}, "ground_state": {"method": "r²SCAN", "program": "dft", "energy_above_hull_meV_per_atom": 24, "magnetic_order": "none"}, "notes_on_the_results": {"notes": ["The plasma frequency is 4.51 eV in the ab plane and 2.93 along c, with a root mean square of 4.05. On their own k-mesh, these sums have 0.39 states per eV and atom at the Fermi level.", "The resistivity times λ is 12.0 × 10⁻¹⁶ Ω m² in the ab plane and 29.8 along c, with a harmonic mean of 15.0."]}, "run_times": {"this_property": ["r²SCAN single point with band energies (10 atoms, 324 k-points, bands at 63 k-points): 17 s on 4 vCPUs (AMD EPYC).", "r²SCAN single point with band energies, 6 runs (10 atoms, 324 k-points): from 8 s (bands at 144 k-points) to 21 s (bands at 891 k-points) on 16 vCPUs (AMD EPYC), summing to 96 s.", "BoltzTraP2, band interpolation and Boltzmann transport, 4 runs (10 atoms, 7 bands): from 5 s (63 irreducible k-points) to 9 s (891 irreducible k-points) on 4 vCPUs (AMD EPYC), summing to 27 s.", "Together these used 29 vCPU-minutes."]}}